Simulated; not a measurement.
{"formula": "RbBa2BiO", "space_group": "P4/mmm", "property": "Bader charges", "method": {"name": "r²SCAN+rVV10, with Bader's analysis of the density", "program": "our DFT code", "known_error": "In our tests on over 100 crystals, our DFT code's and VASP's mean charges of an element differed by 0.01 e in the median, and by about 0.3 e at most, in perchlorates, where our DFT code's match a calculation with all the electrons."}, "notes": ["A Bader charge is not an oxidation state: in a salt it's usually smaller, and in an alloy it also counts how the atoms share the space.", "Our own script averages the atoms' charges, and gives any maximum of the density on a bond between two like atoms of a non-metal or metalloid to those atoms.", "The values leave out spin–orbit coupling.", "The remaining notes are on the crystal's structure and ground state.", "Without spin–orbit coupling, the gap in r²SCAN+rVV10 of a compound of Pb, Bi or Po can be far wider than the real one, as it is in PbTe and Bi₂Te₃.", "With spin–orbit coupling a gap in r²SCAN+rVV10 is usually too narrow, so it needn't be nearer the real one than the gap without."], "values": {"mean_charges_e": {"Rb": 0.69, "Ba": 1.32, "Bi": -1.86, "O": -1.48}, "mean_basin_volumes_Å3": {"Rb": 25.4, "Ba": 29.1, "Bi": 59.7, "O": 17.2}}, "structure": {"cell": {"a": 5.43, "c": 5.446}, "sites": [["Rb", "1a", 0, 0, 0], ["Ba", "2e", 0, 0.5, 0.5], ["Bi", "1c", 0.5, 0.5, 0], ["O", "1b", 0, 0, 0.5]], "relaxed_in": "r²SCAN+rVV10", "starting_structure": "a calculated one from the Alexandria database"}, "ground_state": {"method": "r²SCAN+rVV10", "program": "our DFT code", "energy_above_hull_meV_per_atom": 40, "magnetic_order": "none"}, "run_times": {"this_property": ["Our DFT code, r²SCAN+rVV10 single point with Bader charges (5 atoms, 250 k-points): 5 s on 4 vCPUs (AMD EPYC)."]}}